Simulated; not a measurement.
{"formula": "Ti2S3", "space_group": "Cc", "property": "electric field gradients and quadrupole couplings", "method": {"name": "r²SCAN", "program": "dft", "known_error": "In our tests on 74 crystals, none a known magnet or with a U, 83 quadrupole couplings lay typically 10% from the measured ones, but small ones can be far off, and in four salts with nearly degenerate d orbitals Fe's Mössbauer splittings were mostly 1.6 to 3 times too large."}, "notes": ["The gradients are for atoms at rest. Vzz is the tensor's principal value of largest size. A coupling is the size of eQVzz/h, for the isotope's tabulated quadrupole moment Q (Stone, IAEA, INDC(NDS)-0833, 2021). A site's number counts its element's sites in the structure's order.", "The gradients are those of the magnetic state, whose order, uneven filling of the orbitals or slight distortion can give a site a gradient or an asymmetry that the structure's symmetry forbids. Where it makes a site's atoms differ, the largest is given. An NQR line leaves out the hyperfine field of that order, which would split it."], "caution": "Some of these results are doubtful; see the notes after them.", "structure": {"cell": {"a": 10.3, "b": 5.943, "c": 11.954, "beta": 106.57}, "sites": [["Ti", "4a", 0, 0.0774, 0], ["Ti", "4a", 0.078, 0.4162, 0.2339], ["Ti", "4a", 0.1705, 0.4135, 0.5032], ["Ti", "4a", 0.3281, 0.0878, 0.9998], ["S", "4a", 0.0397, 0.2444, 0.6262], ["S", "4a", 0.1233, 0.0873, 0.373], ["S", "4a", 0.2108, 0.2455, 0.1268], ["S", "4a", 0.2883, 0.4178, 0.873], ["S", "4a", 0.3728, 0.251, 0.6262], ["S", "4a", 0.4608, 0.081, 0.3779]], "relaxed_in": "r²SCAN", "starting_structure": "a guess, made by putting other elements into another crystal's structure, and relaxing or resizing it with learned potentials"}, "values": {"sites": {"Ti1": {"Vzz_1e21_V_per_m2": 1.97, "asymmetry": 0.62, "Vzz_axis": "at 26° to its shortest bond (to S)", "isotope": "49Ti", "quadrupole_coupling_size_MHz": 11.8, "highest_NQR_line_MHz": 2.42}, "Ti2": {"Vzz_1e21_V_per_m2": 0.56, "asymmetry": 0.47, "Vzz_axis": "at 35° to its shortest bond (to S)", "isotope": "49Ti", "quadrupole_coupling_size_MHz": 3.32, "highest_NQR_line_MHz": 0.695}, "Ti3": {"Vzz_1e21_V_per_m2": -2.59, "asymmetry": 0.81, "Vzz_axis": "at 60° to its shortest bond (to S)", "isotope": "49Ti", "quadrupole_coupling_size_MHz": 15.5, "highest_NQR_line_MHz": 3.08}, "Ti4": {"Vzz_1e21_V_per_m2": 1.84, "asymmetry": 0.7, "Vzz_axis": "at 29° to its shortest bond (to S)", "isotope": "49Ti", "quadrupole_coupling_size_MHz": 11.0, "highest_NQR_line_MHz": 2.23}, "S1": {"Vzz_1e21_V_per_m2": -0.62, "asymmetry": 0.47, "isotope": "33S", "quadrupole_coupling_size_MHz": 1.04, "highest_NQR_line_MHz": 0.539}, "S2": {"Vzz_1e21_V_per_m2": 1.94, "asymmetry": 0.4, "isotope": "33S", "quadrupole_coupling_size_MHz": 3.26, "highest_NQR_line_MHz": 1.67}, "S3": {"Vzz_1e21_V_per_m2": -0.85, "asymmetry": 0.26, "isotope": "33S", "quadrupole_coupling_size_MHz": 1.43, "highest_NQR_line_MHz": 0.723}, "S4": {"Vzz_1e21_V_per_m2": 1.99, "asymmetry": 0.34, "isotope": "33S", "quadrupole_coupling_size_MHz": 3.34, "highest_NQR_line_MHz": 1.7}, "S5": {"Vzz_1e21_V_per_m2": -1.05, "asymmetry": 0.07, "isotope": "33S", "quadrupole_coupling_size_MHz": 1.77, "highest_NQR_line_MHz": 0.884}, "S6": {"Vzz_1e21_V_per_m2": 2.42, "asymmetry": 0.22, "isotope": "33S", "quadrupole_coupling_size_MHz": 4.06, "highest_NQR_line_MHz": 2.05}}}, "ground_state": {"method": "r²SCAN", "program": "dft", "energy_above_hull_meV_per_atom": 0, "magnetic_order": "antiferromagnetic", "kind_of_order_is_decided_in_this_method": false}, "notes_on_the_results": {"notes": ["At S1, S2, S3, S4, S5 and S6, a coarser mesh of k-points may change the gradient by up to a quarter, or by 0.04 × 10²¹ V/m² where it is small.", "Where the asymmetry is near 1, Vzz's sign and axis say little.", "The remaining notes are on the crystal's structure and ground state.", "The magnetic order is undecided, since the lowest states are too close to rank with confidence. DFT often gives a metal weak moments that the real one lacks, so this one's may not be real."]}, "run_times": {"this_property": ["r²SCAN single point with electric field gradients, 2 runs (20 atoms, spin-polarised): 5.3 min (288 k-points) and 7.2 min (576 k-points) on 16 vCPUs (AMD EPYC)."]}}